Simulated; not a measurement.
{"formula": "Ca5ZnO6", "space_group": "C2/m", "property": "point defect", "of": {"defect": "Cl on O's site", "site": ["O", "8j", 0.2444, 0.3381, 0.7465]}, "method": {"name": "HSE06 supercell at one k-point, with the atoms held where r²SCAN left them after a search in PBEsol, and corrected for its size", "program": "VASP 6.6.1, with our DFT code for the band gap and the permittivities, and pydefect 0.10.1 for the correction"}, "notes": ["Charges from +1 to −1 were calculated, in a supercell of 72 atoms whose images lie 10.0 Å apart. There, at one mean-value k-point, away from Γ, VASP relaxed twelve defect structures with PBEsol, and then, with r²SCAN, the best at each charge that the defect held. A relaxation stops, often at its first step in the second functional, once it is predicted to gain under 4 meV more in the first or 8 meV in the second, and that gain is counted. One that runs out of steps may have up to 50 meV left. The size correction (after Kumagai and Oba) uses a static permittivity of 27 to 72 by axis. Of two sites it is on the one that is lowest at a charge of +1, by 0.13 eV in PBEsol. Its other charges were started only there, and on another site its levels may differ.", "Only the nearest neighbours are listed, so longer bonds may be left out.", "The remaining notes are on the crystal's structure and ground state.", "The gap in r²SCAN is typically 20 to 30% too narrow, by our tests."], "caution": "Some of these results are doubtful; see the notes after them.", "values": {"host_band_gap_eV": 5.14, "stable_charges": null, "transition_levels": [{"charges": "+1/-1", "above_valence_band_eV": null, "below_conduction_band_eV": null}]}, "structure": {"cell": {"a": 5.769, "b": 10.009, "c": 5.758, "beta": 109.37}, "sites": [["Ca", "2a", 0, 0, 0], ["Ca", "4g", 0, 0.3361, 0], ["Ca", "4h", 0, 0.1672, 0.5], ["Zn", "2d", 0, 0.5, 0.5], ["O", "4i", 0.2589, 0, 0.7417], ["O", "8j", 0.2444, 0.3381, 0.7465]], "relaxed_in": "r²SCAN", "starting_structure": "a calculated one from the Alexandria database"}, "ground_state": {"method": "r²SCAN", "program": "our DFT code", "energy_above_hull_meV_per_atom": 58, "magnetic_order": "none"}, "notes_on_the_results": {"notes": ["VASP then ran HSE06 on three of the defect's structures and on the perfect cell, with the atoms held. Those are the states that were stable in r²SCAN or might become so, and the hybrid hasn't tested any other charge. The valence-band top is the perfect cell's highest level, moved by r²SCAN's step from its k-point to the true top, and the gap of 5.1 eV is HSE06's by our DFT code.", "As the Fermi level rises through the gap, the defect's charge seems to go from +1 to −1. (+1/−1) isn't settled: at a charge of 0, the study in r²SCAN, with self-interaction taken out, traps its electron, and the hybrid binds it less than that study does, and by under 0.6 eV if at all, on a structure from that study. Whatever that state's energy, the charges +1 and −1 cross 4.98 eV above the valence-band top and 0.17 eV below the conduction-band bottom, so the donor level is at least that deep. The charge of −1 may not be stable at all, since the state at a charge of 0 may lie lower.", "Counting from the valence-band top, the study from r²SCAN's energies, in the same gap, has (+1/0) at 4.56 eV. That study's energy at a charge of 0 isn't plain r²SCAN's, whose self-interaction tends to spread a carrier. The trapped electron's energy is taken from its orbital, as calculated in the same structure without that carrier. Not all of that study's levels are settled.", "At a charge of +1, it has 1 Zn at 2.47 Å and 5 Ca at 2.59 to 2.70 Å, where O had 1 Zn at 2.30 Å and 5 Ca at 2.34 to 2.43 Å. At a charge of −1, it has 5 Ca at 2.59 to 2.63 Å and 1 Zn at 2.67 Å, where O had 1 Zn at 2.30 Å and 5 Ca at 2.34 to 2.43 Å.", "With self-interaction taken out, the study in r²SCAN traps an electron 0.59 eV from the conduction-band bottom, at a charge of 0. Methods can differ by half an eV or more on such a carrier, even on one structure.", "These further numbers aren't settled. A state at a charge of 0 isn't counted, since a carrier is bound less than in r²SCAN with its self-interaction taken out. If it is counted, then by HSE06's own states, at +1, 0 and −1, (+1/0) lies 0.03 eV inside the conduction band.", "No starting structure put a second electron into the first one's distortion, so a state with two may lie lower than any here, which would deepen its level or add one.", "HSE06 often makes so wide a gap too narrow, by a few tenths of an eV or, in the widest, by over 2 eV, so levels may lie further from one edge or both than is given, and one just inside the true gap may be missed."], "on_the_method": {"known_error": "Twenty donors' levels were 0.13 eV from measured ones on average, but the eight deeper than 0.1 eV were 0.3 off and the worst 1.2."}}, "run_times": {"this_property": ["Our DFT code, r²SCAN single point (12 atoms, 4×4×4 k-mesh): 4 s on 4 vCPUs (AMD EPYC 9R45).", "Our DFT code, HSE06 single point with band energies (12 atoms, 36 k-points, bands at 4 k-points): 48 s on 16 vCPUs (AMD EPYC).", "Our DFT code, r²SCAN single point with band energies (12 atoms, 5×5×5 k-mesh, bands at 4 k-points): 12 s on 4 vCPUs (AMD EPYC).", "Our DFT code, r²SCAN DFPT Γ-point phonons, permittivity and Born charges with their ground state (12 atoms, 4×4×4 k-mesh, further k-points of its own for the field's response): 31 s on 16 vCPUs (AMD EPYC).", "pydefect, finite-size charge corrections, 20 runs: 2 to 3 s each on 4 vCPUs, summing to 43 s.", "Its runs, timed or not, include those on the perfect crystal, and the semilocal search for the defect's structures."]}}